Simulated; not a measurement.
{"formula": "CaLa3Sb4", "space_group": "Pm-3m", "property": "Mössbauer parameters", "of": {"nucleus": "121Sb"}, "method": {"name": "r²SCAN+rVV10", "program": "dft", "known_error": "In our tests its isomer shifts missed 16 measured ones by 0.5 mm/s on average, and its quadrupole couplings missed 83 measured ones of various elements, three of them Sb's, by 10% in the median."}, "notes": ["The parameters are for atoms at rest. Velocities are for the γ ray of 37.13 keV. The coupling is eQVzz, for the ground level's tabulated quadrupole moment Q of −543 mb (Stone, IAEA, INDC(NDS)-0833, 2021). A site's number counts its element's sites in the structure's order.", "The isomer shift is against InSb, from the density at the nucleus by a straight line that is fitted to the measured shifts of 16 sites. In our tests that line put InSb itself at +0.47 mm/s, and not at zero. How well it ranks similar crystals hasn't been tested.", "Spin–orbit coupling is left out, which can move the gradients at and beside Sb. In our tests it moved some heavy elements' by next to nothing, and Bi's in Bi₂Se₃ by over half."], "structure": {"cell": {"a": 6.499}, "sites": [["Ca", "1a", 0, 0, 0], ["La", "3c", 0, 0.5, 0.5], ["Sb", "1b", 0.5, 0.5, 0.5], ["Sb", "3d", 0.5, 0, 0]], "relaxed_in": "r²SCAN+rVV10", "starting_structure": "a calculated one from the Alexandria database"}, "values": {"sites": {"Sb1": {"isomer_shift_mm_per_s": 0.92, "quadrupole_coupling_mm_per_s": 0}, "Sb2": {"isomer_shift_mm_per_s": 0.74, "quadrupole_coupling_mm_per_s": -0.53, "Vzz_1e21_V_per_m2": 1.21, "asymmetry": 0, "Vzz_axis": "along ⟨100⟩ (towards a neighbouring Ca)"}}, "mean_isomer_shift_mm_per_s": 0.78}, "ground_state": {"method": "r²SCAN+rVV10", "program": "dft", "energy_above_hull_meV_per_atom": 74, "magnetic_order": "none"}, "notes_on_the_results": {"notes": ["By Löwdin's projections, Sb1's valence shell holds 1.55 s and 3.89 p electrons; Sb2's valence shell holds 1.59 s and 3.92 p electrons, of which the p orbital along the axis of Vzz holds 1.36 electrons, and the two across it 1.28 each on average. These counts move charge from anions to cations, so they compare only between sites with like neighbours, and to about 0.03 electron. In our tests an imbalance of under 0.2 electron followed the gradient poorly. In a few test crystals an s electron was worth about −19 mm/s of shift, and a p electron +1."]}, "run_times": {"this_property": ["r²SCAN+rVV10 single point with electric field gradients (8 atoms, 1,458 k-points): 11 s on 16 vCPUs (AMD EPYC).", "r²SCAN+rVV10 single point with electric field gradients (8 atoms, 686 k-points): 17 s on 4 vCPUs (AMD EPYC).", "r²SCAN+rVV10 single point (8 atoms, 500 k-points): 18 s on 4 vCPUs (Intel Xeon).", "Together these used 5.3 vCPU-minutes."]}}